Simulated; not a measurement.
{"formula": "Sc2RhCu", "space_group": "Fm-3m", "property": "orbital make-up of the electronic states", "method": {"name": "r²SCAN, with Löwdin's projections of the states", "program": "our DFT code", "known_error": "In our tests on 61 crystals, our DFT code and VASP agreed within 0.05 eV on a centre and 1 point on a share nine times in ten, but another choice of orbitals often changes a share by 10 to 60% of itself, and typically moves a centre by 0.1 eV, or by 0.3 for an early metal's d and 0.7 for a metal's p."}, "notes": ["Our DFT code projects the states on free atoms' orbitals, made orthogonal by Löwdin's method, and our own script averages over energy, so counts and shares are approximate.", "A shell's centre is the mean energy of the middle 80% of its filled states, over all its element's atoms, and its marks are the means around their 10% and 90% points. Its count includes its share of the bonds, so a formally empty shell has one too.", "Energies are from the Fermi level, and states are counted down to −12 eV, or −17 for Sc 3d. A shell may have gaps between its marks, so its centre is a mean and needn't be a level. Weight in a distant band can pull a mark far out, and the centre too.", "Densities of states are of both spins, and are converged to about 5%, except beside narrow peaks and in dips. Those at the Fermi level are averaged over about 0.1 eV, so beside a steep edge they take in its tail.", "The rest of the states lies in shells that aren't named, such as most elements' outer s, or in no orbital, as between the atoms. Most metals' empty p shells aren't projected on, so their neighbours' counts and shares take in part of that weight.", "The d shell of Sc is wide enough to take in part of the neighbours' states, so its weight in the filled states and at the Fermi level can be too high."], "structure": {"cell": {"a": 6.451}, "sites": [["Sc", "8c", 0.25, 0.25, 0.25], ["Rh", "4a", 0, 0, 0], ["Cu", "4b", 0.5, 0.5, 0.5]], "relaxed_in": "r²SCAN", "starting_structure": "a calculated one from the Materials Project"}, "values": {"filled_shells": {"Sc 3d": {"electrons_per_atom": 1.9, "centre_eV": -2.27, "lower_mark_eV": -4.1, "upper_mark_eV": -0.3}, "Rh 4d": {"electrons_per_atom": 8.4, "centre_eV": -2.8, "lower_mark_eV": -3.9, "upper_mark_eV": -1.9}, "Cu 3d": {"electrons_per_atom": 9.7, "centre_eV": -3.42, "lower_mark_eV": -3.9, "upper_mark_eV": -2.5}}, "states_at_the_fermi_level_per_eV_per_atom": 0.6, "mean_states_per_eV_per_atom_in_ranges_from_the_fermi_level": {"−1.5 to 0 eV": 0.49, "−0.3 to 0 eV": 0.63, "0 to 0.3 eV": 0.61, "0 to 1.5 eV": 0.84}, "shares_at_the_fermi_level_percent": {"Sc 3d": 52, "Rh 4d": 14, "Cu 3d": 5, "the rest": 29}, "states_at_the_fermi_level_per_eV_per_atom_of_its_element": {"Sc 3d": 0.63, "Rh 4d": 0.33, "Cu 3d": 0.12}}, "ground_state": {"method": "r²SCAN", "program": "our DFT code", "energy_above_hull_meV_per_atom": 17, "magnetic_order": "none"}, "notes_on_the_results": {"notes": ["Within 1.5 eV of the Fermi level the density of states, per eV and atom and averaged over about 0.1 eV, is highest (1.44) at the upper end of that range. Within 1.5 eV of the Fermi level it is lowest (0.27) at −1.00 eV.", "The remaining notes are on the crystal's structure and ground state.", "Another structure of this formula, one from Alexandria in space group Pmma, lies 16 meV per atom below the crystal."]}, "run_times": {"this_property": ["Our DFT code, r²SCAN single point with density of states (4 atoms, 10×10×10 k-mesh, 18×18×18 k-mesh for the density of states): 12 s on 4 vCPUs (AMD EPYC)."]}}